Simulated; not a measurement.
{"formula": "Tl3AsSeS3", "space_group": "P6_3", "property": "orbital make-up of the electronic states", "method": {"name": "r²SCAN+rVV10, with Löwdin's projections of the states", "program": "our DFT code", "known_error": "In our tests on 61 crystals, our DFT code and VASP agreed within 0.05 eV on a centre and 1 point on a share nine times in ten, but another choice of orbitals often changes a share by 10 to 60% of itself, and typically moves a centre by 0.1 eV, or by 0.3 for an early metal's d and 0.7 for a metal's p."}, "notes": ["Our DFT code projects the states on free atoms' orbitals, made orthogonal by Löwdin's method, and our own script averages over energy, so counts and shares are approximate.", "A shell's centre is the mean energy of the middle 80% of its filled states, over all its element's atoms, and its marks are the means around their 10% and 90% points. Its count includes its share of the bonds, so a formally empty shell has one too.", "Energies are from the valence-band top, and states are counted down to −17 eV. A shell may have gaps between its marks, so its centre is a mean and needn't be a level. Weight in a distant band can pull a mark far out, and the centre too.", "The shares of the highest filled and the lowest empty state are means over any states that are degenerate with them. Those within 0.3 eV can differ, since a flatter band nearby can outweigh that state.", "The rest of the states lies in shells that aren't named, such as most elements' outer s, or in no orbital, as between the atoms.", "These states are calculated without spin–orbit coupling, which would split Se 4p and Tl 6p.", "The remaining notes are on the crystal's structure and ground state.", "The gap in r²SCAN+rVV10 is typically 20 to 30% too narrow, by our tests."], "structure": {"cell": {"a": 9.471, "c": 6.062}, "sites": [["Tl", "6c", 0.0475, 0.3211, 0], ["As", "2b", "1/3", "2/3", 0.3833], ["Se", "2b", "1/3", "2/3", -0.0017], ["S", "6c", 0.1015, 0.4635, 0.4899]], "relaxed_in": "r²SCAN+rVV10", "starting_structure": "a calculated one, made by putting other elements into a structure from the Materials Project or the Crystallography Open Database and relaxing it with the learned potential PET-OMat"}, "values": {"filled_shells": {"Tl 6s": {"electrons_per_atom": 1.9, "centre_eV": -3.98, "lower_mark_eV": -5.6, "upper_mark_eV": -0.7}, "Tl 6p": {"electrons_per_atom": 1.0, "centre_eV": null, "lower_mark_eV": null, "upper_mark_eV": -0.4}, "As 4s": {"electrons_per_atom": 1.4, "centre_eV": -12.56, "lower_mark_eV": -15.3, "upper_mark_eV": -8.3}, "As 4p": {"electrons_per_atom": 2.8, "centre_eV": null, "lower_mark_eV": null, "upper_mark_eV": -3.4}, "Se 4p": {"electrons_per_atom": 4.4, "centre_eV": -1.77, "lower_mark_eV": -5.4, "upper_mark_eV": -0.2}, "S 3p": {"electrons_per_atom": 4.5, "centre_eV": -2.03, "lower_mark_eV": -5.5, "upper_mark_eV": -0.4}}, "shares_within_0.3_eV_of_the_valence_band_top_percent": {"S 3p": 46, "Se 4p": 33, "Tl 6s": 10, "Tl 6p": 8, "the rest": 2}, "shares_within_0.3_eV_of_the_conduction_band_bottom_percent": {"Tl 6p": 35, "S 3p": 26, "As 4s": 20, "Se 4p": 10, "As 4p": 2, "Tl 6s": 1, "the rest": 5}, "shares_of_the_highest_filled_state_percent": {"S 3p": 46, "Se 4p": 37, "Tl 6s": 10, "Tl 6p": 5, "the rest": 2}, "shares_of_the_lowest_empty_state_percent": {"Tl 6p": 39, "S 3p": 24, "As 4s": 20, "Se 4p": 10, "As 4p": 2, "the rest": 5}}, "ground_state": {"method": "r²SCAN+rVV10", "program": "our DFT code", "energy_above_hull_meV_per_atom": 40, "magnetic_order": "none"}, "notes_on_the_results": {"notes": ["Part of Tl 6p lies far down, among the s bands, which pull its lower mark down to −12.7 eV, and can pull its centre too, which comes out at −3.26 eV, so neither is given as a value.", "Part of As 4p lies far down, among the s bands, which pull its lower mark down to −12.5 eV, and can pull its centre too, which comes out at −6.44 eV, so neither is given as a value."]}, "run_times": {"this_property": ["Our DFT code, r²SCAN+rVV10 single point with density of states (16 atoms, 36 k-points, 441-point k-mesh for the density of states): 49 s on 16 vCPUs (Intel Xeon)."]}}